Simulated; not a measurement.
{"formula": "La2CuPuS5", "space_group": "Cmc2_1", "property": "electric field gradients and quadrupole couplings", "method": {"name": "r²SCAN", "program": "dft", "known_error": "In our tests on 74 crystals, none a known magnet or with a U, 83 quadrupole couplings lay typically 10% from the measured ones, but small ones can be far off, and in four salts with nearly degenerate d orbitals Fe's Mössbauer splittings were mostly 1.6 to 3 times too large."}, "notes": ["The gradients are for atoms at rest. Vzz is the tensor's principal value of largest size. A coupling is the size of eQVzz/h, for the isotope's tabulated quadrupole moment Q (Stone, IAEA, INDC(NDS)-0833, 2021). A site's number counts its element's sites in the structure's order.", "Spin–orbit coupling is left out, which can move the gradients at and beside Pu. In our tests it moved some heavy elements' by next to nothing, and Bi's in Bi₂Se₃ by over half.", "The gradients are those of the magnetic state, whose order, uneven filling of the orbitals or slight distortion can give a site a gradient or an asymmetry that the structure's symmetry forbids. Where it makes a site's atoms differ, the largest is given. An NQR line leaves out the hyperfine field of that order, which would split it.", "The remaining notes are on the crystal's structure and ground state.", "A partly filled 5f shell has several states in r²SCAN, and a calculation can end in one that is up to 0.1 eV per atom above the lowest, with another gap and another ranking of the magnetic orders.", "r²SCAN puts the filled 5f levels of plutonium too high and the empty ones too low, which can close a gap, and then makes its magnetic order unreliable.", "r²SCAN can give a metal moments that are too large, or that the real one lacks, and can choose the wrong order."], "caution": "Some of these results are doubtful; see the notes after them.", "values": {"sites": {"La1": {"Vzz_1e21_V_per_m2": 4.27, "asymmetry": 0.76, "isotope": "139La", "quadrupole_coupling_size_MHz": 21.3, "highest_NQR_line_MHz": 4.28}, "La2": {"Vzz_1e21_V_per_m2": 3.95, "asymmetry": 0.19, "isotope": "139La", "quadrupole_coupling_size_MHz": 19.7, "highest_NQR_line_MHz": 4.2}, "Cu": {"Vzz_1e21_V_per_m2": 4.17, "asymmetry": 0.03, "Vzz_axis": "along b", "isotope": "63Cu", "quadrupole_coupling_size_MHz": 22.2, "highest_NQR_line_MHz": 11.1}, "Pu": {"Vzz_1e21_V_per_m2": null}, "S1": {"Vzz_1e21_V_per_m2": 3.55, "asymmetry": 0.95, "isotope": "33S", "quadrupole_coupling_size_MHz": 5.95, "highest_NQR_line_MHz": 3.39}, "S2": {"Vzz_1e21_V_per_m2": -1.69, "asymmetry": 0.39, "isotope": "33S", "quadrupole_coupling_size_MHz": 2.83, "highest_NQR_line_MHz": 1.45}, "S3": {"Vzz_1e21_V_per_m2": 3.66, "asymmetry": 0.31, "isotope": "33S", "quadrupole_coupling_size_MHz": 6.13, "highest_NQR_line_MHz": 3.12}, "S4": {"Vzz_1e21_V_per_m2": -3.09, "asymmetry": 0.3, "isotope": "33S", "quadrupole_coupling_size_MHz": 5.19, "highest_NQR_line_MHz": 2.63}, "S5": {"Vzz_1e21_V_per_m2": 2.5, "asymmetry": 0.62, "isotope": "33S", "quadrupole_coupling_size_MHz": 4.19, "highest_NQR_line_MHz": 2.23}}}, "structure": {"cell": {"a": 3.998, "b": 16.663, "c": 12.166}, "sites": [["La", "4a", 0, 0.1143, 0], ["La", "4a", 0, 0.1191, 0.3482], ["Cu", "4a", 0, 0.4523, 0.2721], ["Pu", "4a", 0, 0.1785, 0.6668], ["S", "4a", 0, 0.0149, 0.6853], ["S", "4a", 0, 0.2997, 0.0057], ["S", "4a", 0, 0.3163, 0.3292], ["S", "4a", 0, 0.3441, 0.6743], ["S", "4a", 0, 0.4927, 0.9427]], "relaxed_in": "r²SCAN", "starting_structure": "a calculated one from the Alexandria database"}, "ground_state": {"method": "r²SCAN", "program": "dft", "energy_above_hull_meV_per_atom": 16, "magnetic_order": "ferromagnetic", "kind_of_order_is_decided_in_this_method": false}, "notes_on_the_results": {"notes": ["In 10²¹ V/m², Vzz comes out as −15.1 (asymmetry 0.77) at Pu. That isn't given as a value, since the f shell may be partly filled, and this calculation can't be relied on for which of its orbitals are filled.", "Among the atoms of Cu, Vzz lies along 2 different directions.", "By Löwdin's projections, Cu's d orbitals hold 9.73 electrons, and dxy + dx²−y² − (dxz + dyz)/2 − dz² is +0.02, with z along the axis of Vzz. These counts move charge from anions to cations, so they compare only between sites with like neighbours, and to about 0.03 electron. A positive imbalance makes Vzz more positive, but uneven p orbitals, which aren't counted, often outweigh it.", "At La1, La2, S1, S2, S3, S4 and S5, a coarser mesh of k-points may change the gradient by up to a quarter, or by 0.04 × 10²¹ V/m² where it is small.", "Where the asymmetry is near 1, Vzz's sign and axis say little.", "The remaining notes are on the crystal's structure and ground state.", "The ground state's moments on plutonium are the spins alone, without the orbital moments that spin–orbit coupling brings. The real moments on plutonium, and their order, may be quite different, or they may vanish.", "The magnetic order is undecided, since the lowest states are too close to rank with confidence.", "The ground state's bands, in r²SCAN, touch or overlap only slightly, and that functional can close a real gap.", "Spin–orbit coupling takes the ground state's density of states at the Fermi level from 0.04 to 0.07 per eV per atom."]}, "run_times": {"this_property": ["r²SCAN single point with electric field gradients, with its SCF unconverged, 2 runs (36 atoms, spin-polarised): 15 min (72 k-points) and 84 min (140 k-points) on 16 vCPUs.", "r²SCAN single point with electric field gradients, 2 runs (36 atoms, spin-polarised): 40 min (72 k-points) and 51 min (140 k-points) on 32 vCPUs (Intel Xeon).", "r²SCAN single point, with its SCF unconverged (36 atoms, 120 k-points, spin-polarised): 53 min on 16 vCPUs (AMD EPYC).", "r²SCAN single point (36 atoms, 120 k-points, spin-polarised): 62 min on 32 vCPUs (Intel Xeon).", "Together these used 122 vCPU-hours."]}}